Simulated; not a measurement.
{"formula": "KYO2", "space_group": "P6_3/mmc", "property": "spin–orbit splittings at the band edges", "method": {"name": "r²SCAN with spin–orbit coupling", "program": "dft", "known_error": "In our tests on 11 semiconductors with no atom heavier than tellurium, r²SCAN's split-off energies were typically 5% under the measured ones (in Carrier and Wei, arXiv:cond-mat/0403409), while its gaps are usually too narrow, and its spin splittings have had only one test against measurement (Sakano et al., arXiv:1205.3005)."}, "notes": ["The bands, and so the gap, were made self-consistent with spin–orbit coupling, with no atom moved.", "The crystal has an inversion, which with time reversal keeps every level twofold, so no band's spins are split.", "The remaining notes are on the crystal's structure and ground state.", "The gap in r²SCAN is typically 20 to 30% too narrow, by our tests."], "values": {"r²SCAN_gap_without_the_coupling_eV": 4.69, "r²SCAN_gap_with_the_coupling_eV": 4.67, "valence_top_at": "Γ", "conduction_bottom_at": "M", "valence_spin_splitting_meV": 0, "valence_spin_splitting_coefficient_α_eV_Å": 0, "conduction_spin_splitting_meV": 0, "conduction_spin_splitting_coefficient_α_eV_Å": 0}, "structure": {"cell": {"a": 3.451, "c": 12.423}, "sites": [["K", "2c", "1/3", "2/3", 0.25], ["Y", "2a", 0, 0, 0], ["O", "4f", "1/3", "2/3", 0.5931]], "relaxed_in": "r²SCAN", "starting_structure": "a calculated one from the Alexandria database"}, "ground_state": {"method": "r²SCAN", "program": "dft", "energy_above_hull_meV_per_atom": 0, "magnetic_order": "none"}, "notes_on_the_results": {"notes": ["Without the coupling, neither edge is a threefold level that lies clear of the other bands, so no split-off energy is given."]}, "run_times": {"this_property": ["r²SCAN+SOC single point with band energies (8 atoms, 98 k-points, with a search for the band edges over many further k-points): 6 s on 16 vCPUs (Intel Xeon)."]}}